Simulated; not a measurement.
{"formula": "CaNb2O6", "space_group": "Pbcn", "property": "vacancy", "of": {"defect": "O vacancy", "site": ["O", "8d", 0.0883, 0.0985, 0.5953], "charge": 0}, "method": {"name": "r²SCAN supercell, relaxed in a fixed cell", "program": "dft", "known_error": "In 25 pure metals the vacancy's energy was 0.3 eV from the measured one on average and up to 1.1 eV off, and O's in twelve oxides 0.8 eV and up to 1.9; no alloy or metallic compound was checked, and of magnetic compounds only two oxides, whose O vacancies were 0.3 and 0.9 eV too high."}, "notes": ["It is in a supercell of 144 atoms that repeats every 11.6 Å.", "In the compound the chemical potential of O is at most its element's, and wherever it is lower, the vacancy costs less by as much.", "Only the neutral defect was calculated, though in a crystal with a gap a charged one may cost less.", "An element's sites are numbered in the order in which the structure lists them.", "The remaining notes are on the crystal's structure and ground state.", "In a wide-gap oxide of Ti, V, Nb, Ta, Mo or W, the gap in r²SCAN is typically 0 to 15% below the measured edge of absorption, by our tests."], "values": {"formation_energy_with_its_atom_put_in_its_element_eV": 5.78, "the_same_with_no_atom_moved_eV": 6.73, "element_as": "O₂ molecules", "change_of_net_moment_muB": 0.0}, "structure": {"cell": {"a": 15.001, "b": 5.783, "c": 5.218}, "sites": [["Ca", "4c", 0, 0.2224, 0.25], ["Nb", "8d", 0.1651, 0.3137, 0.7008], ["O", "8d", 0.0883, 0.0985, 0.5953], ["O", "8d", 0.0997, 0.4305, 0.9913], ["O", "8d", 0.243, 0.3599, 0.3766]], "relaxed_in": "r²SCAN", "starting_structure": "a measured one from the Crystallography Open Database"}, "ground_state": {"method": "r²SCAN", "program": "dft", "energy_above_hull_meV_per_atom": 0, "magnetic_order": "none"}, "notes_on_the_results": {"notes": ["Of the sites that DFT relaxed, the cheapest is O1.", "Relaxing moves the nearest atom, Nb, by 0.77 Å outwards. The distances that shorten by 0.4 Å or more, to under 3.6 Å, are 1 Nb–O from 2.40 to 1.95 Å, 1 Nb–Nb from 3.85 to 3.00 Å and 1 Nb–O from 4.09 to 3.36 Å.", "The crystal's gap in r²SCAN is 4.23 eV, and the vacancy leaves 2.0 electrons in it, about 2.7 eV above the valence band. Its empty levels lie down to about 0.2 eV under the conduction band.", "A learned potential (PET-OMat) gave DFT its first guesses. It also pushed the atoms around this vacancy to look for other minima, and the lowest that it reached in that way led DFT to a higher form. Also relaxed: O2, 0.09 eV higher (its largest move is O's 0.27 Å and its highest filled level lies about 2.8 eV above the valence band); O1 from a pushed guess, 0.52 eV higher (its largest move is Nb's 0.60 Å, its shortest new contact is Nb–O at 1.96 Å and its highest filled level lies about 3.1 eV above the valence band); O3, 0.61 eV higher (its largest move is O's 0.09 Å and its highest filled level lies about 3.0 eV above the valence band); O1 from the undistorted crystal, 0.62 eV higher."]}, "run_times": {"this_property": ["Choice of a supercell: 1 s on 16 vCPUs (Intel Xeon).", "The learned potential PET-OMat, relaxations of a supercell with a vacancy (143 atoms, 3 defect positions): 6.0 min on 16 vCPUs (AMD EPYC).", "r²SCAN relaxation in a fixed cell, 7 runs (4 k-points): from 64 s (144 atoms, 6 steps) to 6.1 min (143 atoms, spin-polarised, 12 steps) on 16 vCPUs (AMD EPYC), summing to 19 min.", "r²SCAN single point, 15 runs (143 atoms): from 37 s (4 k-points) to 6.1 min (4 k-points, spin-polarised) on 16 vCPUs (AMD EPYC), summing to 30 min.", "r²SCAN single point, 2 runs (36 atoms): 22 s (16 k-points) and 33 s (64 k-points) on 4 vCPUs.", "Together these used 15 vCPU-hours.", "Its runs, timed or not, include those on the perfect crystal, but not any shared ones behind its element's energy."]}}